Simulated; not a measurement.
{"formula": "LaIrAl", "space_group": "Pnma", "property": "orbital make-up of the electronic states", "method": {"name": "r²SCAN, with Löwdin's projections of the states", "program": "our DFT code", "known_error": "In our tests on 61 crystals, our DFT code and VASP agreed within 0.05 eV on a centre and 1 point on a share nine times in ten, but another choice of orbitals often changes a share by 10 to 60% of itself, and typically moves a centre by 0.1 eV, or by 0.3 for an early metal's d and 0.7 for a metal's p."}, "notes": ["Our DFT code projects the states on free atoms' orbitals, made orthogonal by Löwdin's method, and our own script averages over energy, so counts and shares are approximate.", "A shell's centre is the mean energy of the middle 80% of its filled states, over all its element's atoms, and its marks are the means around their 10% and 90% points. Its count includes its share of the bonds, so a formally empty shell has one too.", "Energies are from the Fermi level, and states are counted down to −12 eV, or −17 for La 5d and Al 3p. A shell may have gaps between its marks, so its centre is a mean and needn't be a level. Weight in a distant band can pull a mark far out, and the centre too.", "Densities of states are of both spins, and are converged to about 5%, except beside narrow peaks and in dips. Those at the Fermi level are averaged over about 0.1 eV, so beside a steep edge they take in its tail.", "The rest of the states lies in shells that aren't named, such as most elements' outer s, or in no orbital, as between the atoms. Most metals' empty p shells aren't projected on, so their neighbours' counts and shares take in part of that weight.", "The d shell of La is wide enough to take in part of the neighbours' states, so its weight in the filled states and at the Fermi level can be too high.", "The f shell of La is empty in the free atom, so its count is mixed in from other states, and its weight in the filled states and at the Fermi level depends much on the projection.", "These states are calculated without spin–orbit coupling, which would split Ir 5d."], "values": {"filled_shells": {"La 5d": {"electrons_per_atom": 2.3, "centre_eV": -2.68, "lower_mark_eV": -5.6, "upper_mark_eV": -0.3}, "La 4f": {"electrons_per_atom": 0.2, "centre_eV": -1.94, "lower_mark_eV": -3.8, "upper_mark_eV": -0.3}, "Ir 5d": {"electrons_per_atom": 8.1, "centre_eV": -2.62, "lower_mark_eV": -3.9, "upper_mark_eV": -1.5}, "Al 3p": {"electrons_per_atom": 1.9, "centre_eV": -3.08, "lower_mark_eV": -7.1, "upper_mark_eV": -0.4}}, "states_at_the_fermi_level_per_eV_per_atom": 0.61, "mean_states_per_eV_per_atom_in_ranges_from_the_fermi_level": {"−1.5 to 0 eV": 0.53, "−0.3 to 0 eV": 0.62, "0 to 0.3 eV": 0.54, "0 to 1.5 eV": 0.6}, "shares_at_the_fermi_level_percent": {"La 5d": 39, "Al 3p": 26, "Ir 5d": 18, "La 4f": 4, "the rest": 13}, "states_at_the_fermi_level_per_eV_per_atom_of_its_element": {"La 5d": 0.72, "La 4f": 0.08, "Ir 5d": 0.33, "Al 3p": 0.48}}, "structure": {"cell": {"a": 7.178, "b": 4.281, "c": 8.208}, "sites": [["La", "4c", 0.0368, 0.25, 0.1811], ["Ir", "4c", 0.2762, 0.25, 0.8847], ["Al", "4c", 0.131, 0.25, 0.5585]], "relaxed_in": "r²SCAN", "starting_structure": "a calculated one from the Alexandria database"}, "ground_state": {"method": "r²SCAN", "program": "our DFT code", "energy_above_hull_meV_per_atom": 0, "magnetic_order": "none"}, "notes_on_the_results": {"notes": ["Within 1.5 eV of the Fermi level the density of states, per eV and atom and averaged over about 0.1 eV, is highest (0.81) at +1.20 eV. Within 1.5 eV of the Fermi level it is lowest (0.42) at −1.25 eV."]}, "run_times": {"this_property": ["Our DFT code, r²SCAN single point with density of states (12 atoms, 200 k-points, 1,080-point k-mesh for the density of states): 28 s on 16 vCPUs (AMD EPYC)."]}}